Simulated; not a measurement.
{"material": "amorphous Ga₀.₈B₀.₂O₁.₀₉N₀.₂₇ on 4H-SiC", "family": "amorphous insulators on GaN and silicon carbide", "design": {"channel": "4H-SiC", "host": "Ga", "guest": "B", "share": 0.2, "nitrogen": 0.2}, "what": "one cell of amorphous Ga₀.₈B₀.₂O₁.₀₉N₀.₂₇", "formula": "Ga44B11N15O60", "method": "Quenched from the melt with the learned potential PET-MAD, which also gave the vibrations, and relaxed with its cell in r²SCAN (our DFT code). The gap with vibrations is from one snapshot, so its difference from the gap at rest is noisy. A gap is at Γ. It passes over one filled level for every 20 anions, and up to as many empty ones that are spread over fewer than ten atoms. The optical permittivity is from r²SCAN in VASP.", "check_against_measurements": {"summary": "Barriers for holes were compared with 18 photoemission values from three groups, mostly of simple oxides on GaN. A change of insulator within one group's values was 0.63 eV off, against 1.03 eV for predicting no change, but among the metal oxides alone it was hardly better than predicting no change. Barriers for electrons failed the same check (1.6 eV off, no better than no change), and oxynitrides, the interface's own dipole and the other properties are unchecked.", "properties": {"barrier for holes": {"bar": "missed, with an error in a change of 0.63 eV, where 0.5 was allowed and predicting no change gives 1.03", "least_change_taken_as_resolved": "0.65 eV"}}, "failed": {"barrier for electrons": "an error in a change of 1.63 eV, against a bar of 0.50 and 1.60 for predicting no change"}}, "known_limit": "Against 12 measured cases on GaN and SiC, ten of this method's conduction edges were within about 0.8 eV, as often high as low. MgO's was about 3 eV too low, and that of an oxide of Al and Ti 1.5 eV too high. So a change in the barrier for electrons between insulators was no better than predicting none.", "caveats": ["By our own rule, a cell is partly crystallised if its cations' strongest Bragg peak is over half a perfect crystal's. Glassy ones have 0.15 to 0.4 of it, and some lie between.", "The hybrid's gaps of these glasses can miss those of real films by about 2 eV either way. Silica's is 9.9 eV against a measured 8.9 (Afanas'ev and Stesmans, 2000), and MgO's barriers on GaN are 2.3 eV for holes and 0.1 for electrons, against a measured 1.2 and 2.8 (Supardan and colleagues, 2019)."], "quench_ps": 15.0, "partly_crystallised": false, "density_g_cm3": 4.501, "optical_permittivity_zz": 3.453, "gap_ev": {"r2scan": 2.378, "hse06": 3.386, "dielectric_dependent_pbe0": 4.487, "dielectric_dependent_pbe0_with_vibrations": 4.41}, "cations": {"B": {"anions_around": 3.0, "median_bond_angstrom": 1.406}, "Ga": {"anions_around": 4.364, "median_bond_angstrom": 1.905}}, "largest_force_left_ev_angstrom": 0.042, "structure_from_learned_potential": {"lattice_angstrom": [[11.806, 0.0, 0.0], [0.0, 11.806, 0.0], [0.0, 0.0, 11.806]], "sites_fractional": [["O", 0.7919, 0.5277, 0.2587], ["B", 0.6154, 0.9934, 0.9985], ["Ga", 0.1733, 0.8148, 0.9533], ["Ga", 0.0709, 0.3958, 0.3738], ["N", 0.4137, 0.563, 0.9502], ["O", 0.313, 0.3543, 0.9101], ["O", 0.7808, 0.2868, 0.9074], ["O", 0.2031, 0.6361, 0.2078], ["Ga", 0.3305, 0.2035, 0.8996], ["O", 0.8672, 0.891, 0.416], ["Ga", 0.234, 0.7178, 0.3389], ["O", 0.764, 0.9236, 0.7438], ["O", 0.0904, 0.3319, 0.7112], ["Ga", 0.768, 0.0206, 0.1315], ["N", 0.2154, 0.9228, 0.637], ["N", 0.2922, 0.0835, 0.5051], ["O", 0.294, 0.1384, 0.0431], ["Ga", 0.969, 0.2777, 0.7854], ["B", 0.4126, 0.4004, 0.6438], ["O", 0.945, 0.7487, 0.2171], ["O", 0.9973, 0.2982, 0.9417], ["O", 0.3299, 0.1893, 0.278], ["Ga", 0.6075, 0.2432, 0.0224], ["O", 0.0405, 0.5137, 0.2392], ["O", 0.4929, 0.7512, 0.9837], ["Ga", 0.8661, 0.409, 0.5453], ["N", 0.1585, 0.4887, 0.0707], ["O", 0.9184, 0.7219, 0.8204], ["B", 0.9932, 0.7629, 0.1083], ["Ga", 0.4455, 0.8975, 0.9306], ["B", 0.4484, 0.6687, 0.9064], ["Ga", 0.6514, 0.757, 0.0012], ["O", 0.8958, 0.4777, 0.0399], ["O", 0.7191, 0.6183, 0.0239], ["Ga", 0.0594, 0.6481, 0.7963], ["O", 0.4244, 0.9917, 0.2545], ["Ga", 0.0581, 0.6093, 0.5105], ["Ga", 0.8563, 0.6026, 0.9155], ["N", 0.8294, 0.3177, 0.6699], ["Ga", 0.6368, 0.4925, 0.0823], ["O", 0.1161, 0.0814, 0.9727], ["O", 0.9085, 0.2749, 0.1816], ["Ga", 0.8594, 0.3236, 0.0383], ["Ga", 0.3814, 0.0807, 0.3791], ["Ga", 0.2196, 0.9739, 0.7917], ["O", 0.6959, 0.1533, 0.77], ["O", 0.9203, 0.0308, 0.1439], ["Ga", 0.4509, 0.4208, 0.8839], ["O", 0.5007, 0.0031, 0.0437], ["Ga", 0.8197, 0.899, 0.5783], ["O", 0.4446, 0.7001, 0.7956], ["O", 0.2789, 0.1237, 0.7742], ["O", 0.7563, 0.5202, 0.538], ["Ga", 0.5891, 0.0369, 0.5376], ["O", 0.3015, 0.8531, 0.3128], ["Ga", 0.9965, 0.1489, 0.2257], ["Ga", 0.5136, 0.3709, 0.254], ["Ga", 0.3195, 0.4972, 0.4369], ["Ga", 0.501, 0.6472, 0.2807], ["Ga", 0.4174, 0.1078, 0.1401], ["O", 0.5783, 0.6512, 0.6129], ["Ga", 0.7707, 0.5976, 0.3997], ["O", 0.3762, 0.5015, 0.5846], ["O", 0.7211, 0.3577, 0.121], ["O", 0.5523, 0.8968, 0.4827], ["O", 0.9619, 0.1277, 0.3714], ["O", 0.9623, 0.8865, 0.6404], ["O", 0.9168, 0.6463, 0.4301], ["O", 0.6806, 0.8996, 0.0649], ["Ga", 0.7276, 0.6224, 0.6606], ["Ga", 0.7301, 0.3765, 0.7858], ["O", 0.0053, 0.4757, 0.5916], ["N", 0.4962, 0.0794, 0.6549], ["O", 0.6945, 0.7714, 0.8517], ["O", 0.6341, 0.6733, 0.3777], ["B", 0.1771, 0.115, 0.0643], ["O", 0.9899, 0.519, 0.8495], ["O", 0.1012, 0.318, 0.51], ["O", 0.9496, 0.6731, 0.0447], ["O", 0.5863, 0.3933, 0.9622], ["N", 0.0724, 0.8437, 0.0722], ["N", 0.5337, 0.5155, 0.1996], ["N", 0.4968, 0.4313, 0.7304], ["O", 0.4803, 0.7934, 0.2301], ["O", 0.1363, 0.1223, 0.1697], ["Ga", 0.9694, 0.7843, 0.3673], ["O", 0.5293, 0.1254, 0.4158], ["Ga", 0.3636, 0.1555, 0.6356], ["N", 0.1101, 0.7588, 0.4399], ["Ga", 0.0085, 0.979, 0.0212], ["B", 0.6842, 0.8806, 0.8173], ["O", 0.1807, 0.6653, 0.8969], ["O", 0.1773, 0.3219, 0.2888], ["B", 0.1372, 0.5473, 0.1758], ["O", 0.3623, 0.3062, 0.6108], ["O", 0.3718, 0.6323, 0.3785], ["O", 0.8837, 0.9715, 0.924], ["O", 0.1652, 0.521, 0.4301], ["O", 0.7539, 0.5366, 0.7916], ["Ga", 0.8001, 0.1073, 0.8824], ["Ga", 0.1022, 0.8264, 0.5898], ["B", 0.2522, 0.9952, 0.5602], ["O", 0.7291, 0.0648, 0.2773], ["Ga", 0.2655, 0.553, 0.9817], ["O", 0.9063, 0.3807, 0.3948], ["B", 0.0736, 0.3717, 0.6048], ["Ga", 0.5552, 0.0931, 0.7943], ["Ga", 0.7988, 0.3623, 0.2717], ["N", 0.5268, 0.2255, 0.1677], ["N", 0.6932, 0.0997, 0.0119], ["N", 0.7586, 0.0518, 0.5392], ["Ga", 0.9288, 0.8806, 0.7989], ["B", 0.2849, 0.293, 0.3039], ["O", 0.0857, 0.8898, 0.8335], ["N", 0.594, 0.9525, 0.8728], ["Ga", 0.045, 0.4435, 0.9759], ["N", 0.2965, 0.9016, 0.9082], ["Ga", 0.4686, 0.5862, 0.6949], ["Ga", 0.9116, 0.5778, 0.1709], ["Ga", 0.8383, 0.0458, 0.3957], ["O", 0.66, 0.3182, 0.3394], ["B", 0.4032, 0.8711, 0.2644], ["Ga", 0.8008, 0.158, 0.652], ["O", 0.7548, 0.7556, 0.5765], ["O", 0.3689, 0.3749, 0.3438], ["Ga", 0.6084, 0.7624, 0.5048], ["Ga", 0.6161, 0.1715, 0.2958], ["O", 0.4913, 0.1917, 0.9026], ["O", 0.1013, 0.6779, 0.6509], ["O", 0.9159, 0.13, 0.7664]]}, "structure_after_r2scan": {"lattice_angstrom": [[11.667, 0.308, -0.054], [0.308, 11.766, -0.194], [-0.054, -0.194, 11.721]], "sites_fractional": [["O", 0.7934, 0.5318, 0.2615], ["B", 0.6125, 0.9978, 0.9919], ["Ga", 0.1794, 0.8014, 0.9459], ["Ga", 0.0695, 0.3946, 0.3828], ["N", 0.4289, 0.559, 0.9588], ["O", 0.3101, 0.3749, 0.898], ["O", 0.8068, 0.2913, 0.8956], ["O", 0.2094, 0.6316, 0.2203], ["Ga", 0.3203, 0.2189, 0.8977], ["O", 0.8666, 0.8923, 0.4121], ["Ga", 0.2388, 0.7241, 0.3454], ["O", 0.7601, 0.9302, 0.7462], ["O", 0.0765, 0.3192, 0.716], ["Ga", 0.7701, 0.0195, 0.1242], ["N", 0.2063, 0.9351, 0.6418], ["N", 0.2824, 0.0837, 0.5025], ["O", 0.286, 0.1527, 0.0368], ["Ga", 0.953, 0.2783, 0.7959], ["B", 0.4347, 0.3922, 0.6408], ["O", 0.9515, 0.7475, 0.2169], ["O", 0.0146, 0.2892, 0.9518], ["O", 0.3302, 0.1869, 0.2755], ["Ga", 0.6084, 0.2457, 0.0284], ["O", 0.0447, 0.516, 0.244], ["O", 0.4936, 0.7538, 0.9765], ["Ga", 0.862, 0.4147, 0.5555], ["N", 0.1689, 0.4867, 0.077], ["O", 0.9111, 0.7098, 0.8099], ["B", 0.9953, 0.7578, 0.105], ["Ga", 0.4425, 0.9009, 0.9257], ["B", 0.4476, 0.6637, 0.9074], ["Ga", 0.6523, 0.7573, 0.9906], ["O", 0.9012, 0.4746, 0.0447], ["O", 0.7167, 0.6176, 0.0223], ["Ga", 0.0608, 0.6342, 0.7952], ["O", 0.4193, 0.9898, 0.2479], ["Ga", 0.0602, 0.609, 0.5163], ["Ga", 0.859, 0.5904, 0.9156], ["N", 0.8166, 0.3217, 0.6689], ["Ga", 0.6341, 0.4961, 0.077], ["O", 0.1169, 0.0683, 0.9625], ["O", 0.9121, 0.2744, 0.1868], ["Ga", 0.8686, 0.3208, 0.0399], ["Ga", 0.3772, 0.0756, 0.3791], ["Ga", 0.2056, 0.9825, 0.8029], ["O", 0.6862, 0.1667, 0.7704], ["O", 0.9227, 0.0297, 0.1425], ["Ga", 0.4605, 0.4179, 0.8769], ["O", 0.4975, 0.0121, 0.0392], ["Ga", 0.8185, 0.9044, 0.5727], ["O", 0.4282, 0.6864, 0.796], ["O", 0.271, 0.13, 0.7772], ["O", 0.7612, 0.5388, 0.5504], ["Ga", 0.585, 0.0403, 0.5335], ["O", 0.3008, 0.8583, 0.317], ["Ga", 0.999, 0.1447, 0.2295], ["Ga", 0.5126, 0.3752, 0.2529], ["Ga", 0.3241, 0.5002, 0.4377], ["Ga", 0.5021, 0.6479, 0.2841], ["Ga", 0.412, 0.1145, 0.1399], ["O", 0.5804, 0.6701, 0.6262], ["Ga", 0.775, 0.6025, 0.4082], ["O", 0.4016, 0.4924, 0.5782], ["O", 0.7223, 0.357, 0.1181], ["O", 0.5473, 0.9028, 0.4701], ["O", 0.9626, 0.1229, 0.3742], ["O", 0.9585, 0.882, 0.6409], ["O", 0.9221, 0.6501, 0.4324], ["O", 0.6821, 0.9011, 0.0547], ["Ga", 0.7344, 0.6466, 0.6816], ["Ga", 0.7034, 0.3799, 0.7819], ["O", 0.0051, 0.4759, 0.5997], ["N", 0.4887, 0.0718, 0.6543], ["O", 0.6865, 0.7702, 0.8335], ["O", 0.6313, 0.6733, 0.3829], ["B", 0.1747, 0.1127, 0.0544], ["O", 0.9976, 0.5093, 0.8551], ["O", 0.1051, 0.3133, 0.5147], ["O", 0.942, 0.6729, 0.0419], ["O", 0.602, 0.3877, 0.9493], ["N", 0.0772, 0.8319, 0.0685], ["N", 0.5319, 0.5156, 0.1976], ["N", 0.5244, 0.4241, 0.7269], ["O", 0.4764, 0.7886, 0.224], ["O", 0.1356, 0.1124, 0.1614], ["Ga", 0.9753, 0.7832, 0.3688], ["O", 0.5226, 0.1314, 0.4142], ["Ga", 0.3525, 0.1532, 0.6376], ["N", 0.1148, 0.7583, 0.4476], ["Ga", 0.0128, 0.97, 0.0209], ["B", 0.678, 0.884, 0.8093], ["O", 0.1873, 0.6487, 0.8933], ["O", 0.1726, 0.3187, 0.289], ["B", 0.144, 0.5453, 0.1839], ["O", 0.3716, 0.3044, 0.6232], ["O", 0.3769, 0.6349, 0.389], ["O", 0.8853, 0.9686, 0.9232], ["O", 0.1687, 0.5135, 0.4411], ["O", 0.7512, 0.5376, 0.7976], ["Ga", 0.7996, 0.1058, 0.875], ["Ga", 0.1057, 0.8259, 0.5997], ["B", 0.241, 0.0004, 0.5605], ["O", 0.7278, 0.0651, 0.2719], ["Ga", 0.2758, 0.5345, 0.9795], ["O", 0.904, 0.386, 0.4012], ["B", 0.0699, 0.3652, 0.612], ["Ga", 0.5495, 0.1008, 0.7924], ["Ga", 0.798, 0.3661, 0.2737], ["N", 0.5229, 0.2297, 0.1664], ["N", 0.6924, 0.1016, 0.0052], ["N", 0.7533, 0.0564, 0.5359], ["Ga", 0.9257, 0.8705, 0.7975], ["B", 0.2836, 0.2936, 0.3013], ["O", 0.0847, 0.8734, 0.8285], ["N", 0.5866, 0.9566, 0.8671], ["Ga", 0.0552, 0.4351, 0.9841], ["N", 0.2918, 0.9007, 0.9097], ["Ga", 0.4816, 0.5827, 0.69], ["Ga", 0.9131, 0.5801, 0.1745], ["Ga", 0.8367, 0.0471, 0.393], ["O", 0.6593, 0.3202, 0.3392], ["B", 0.4002, 0.8714, 0.261], ["Ga", 0.7941, 0.1645, 0.6496], ["O", 0.7522, 0.7666, 0.5772], ["O", 0.367, 0.3754, 0.3386], ["Ga", 0.603, 0.7686, 0.5093], ["Ga", 0.6119, 0.1741, 0.2973], ["O", 0.4822, 0.2074, 0.9003], ["O", 0.1085, 0.6751, 0.6556], ["O", 0.9124, 0.1259, 0.7607]]}, "run_times": ["r²SCAN and HSE06 on the channel's crystal in our DFT code (8 atoms): 8 s on 16 vCPUs (Intel Xeon).", "melt, quench and vibrations of the glass with PET-MAD, 6 runs (130 atoms): 2,756 to 4,116 s each on 4 vCPUs (AMD EPYC).", "r²SCAN relaxation of the glass in our DFT code, 6 runs (130 atoms): 317 to 562 s each on 16 vCPUs (Intel Xeon).", "levels of the glass in our DFT code, once with HSE06 and twice with dielectric-dependent PBE0, 6 runs (130 atoms): 560 to 943 s each on 16 vCPUs (Intel Xeon).", "melt and quench of the insulator on the channel with PET-MAD, 10 runs (297 atoms): 691 to 2,737 s each on 16 vCPUs (AMD EPYC, Intel Xeon).", "r²SCAN relaxation of the stack in our DFT code, 10 runs (393 atoms): 170 to 499 s each on 16 vCPUs (Intel Xeon)."]}